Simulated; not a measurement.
{"formula": "Cu2GeSe3", "space_group": "Cc", "property": "infrared spectrum", "method": {"name": "r²SCAN, from the harmonic vibrations at Γ and the Born charges", "program": "dft", "known_error": "In our tests of r²SCAN on 200 measured infrared and Raman lines of 41 crystals, half of the frequencies were within 1.6% and nine in ten within 7%, soft ones worst, but no intensity was compared with a measurement."}, "notes": ["By symmetry, the optical modes are 16A′ + 17A″, seen in both Raman and infrared spectra.", "Only a few kinds of bond are examined in naming a mode's motion, so it may also stretch others.", "The lines are at their harmonic, transverse frequencies. Stability away from Γ wasn't calculated. Intensities are areas, averaged over directions and for a mole of the formula as it's written. A relative one has the largest as 100. Brackets give the direction of the field that is absorbed. Only the main shares of the kinetic energy are given.", "The remaining notes are on the crystal's structure and ground state.", "r²SCAN puts Cu's and Ag's filled d levels too high, so such a compound's gap is typically 0.6 to 1.1 eV too narrow, and can close."], "caution": "Some of these results are doubtful; see the notes after them.", "values": {"infrared_active_lines": 33, "strongest_line_cm-1": null}, "structure": {"cell": {"a": 6.784, "b": 11.822, "c": 6.826, "beta": 109.16}, "sites": [["Cu", "4a", 0, 0.0842, 0], ["Cu", "4a", 0.0117, 0.2521, 0.5025], ["Ge", "4a", 0.0228, 0.4129, 0.0196], ["Se", "4a", 0.3798, 0.0847, 0.1314], ["Se", "4a", 0.3851, 0.2498, 0.6321], ["Se", "4a", 0.3931, 0.4151, 0.1281]], "relaxed_in": "r²SCAN", "starting_structure": "a measured one from the Crystallography Open Database"}, "ground_state": {"method": "r²SCAN", "program": "dft", "energy_above_hull_meV_per_atom": 12, "magnetic_order": "none"}, "notes_on_the_results": {"notes": ["In r²SCAN the gap is only 0.07 eV, under our limit of 0.1 eV, below which the response to a field may not be converged. So the spectrum's numbers are only as calculated, and none but the number of lines counts as a value.", "The Born charges, as means over directions and each element's atoms, are 1.02 for Cu, 2.81 for Ge and −1.62 for Se. A line's dipole needn't follow from the mean Born charges, since their principal values run from 2.30 to 3.30 for Ge and from −3.95 to −0.71 for Se."]}, "run_times": {"this_property": ["r²SCAN DFPT Γ-point phonons, permittivity and Born charges with their ground state (12 atoms, 180 k-points, 1,694-point k-mesh for the density and further k-points of its own for the field's response): 20 s on one H100 GPU."]}}